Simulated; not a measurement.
{"fragment": "CH2CHCH", "formula": "C3H4", "covered_by": "SiCl*, 9 in the cell, or 8.6 a nm²", "face": "δ-Ni₂Si(100)", "about": "Part of a network of reactions for the thermal atomic layer deposition of Ni2Si on itself. The slab was cut from the crystal at rev-vdW-DF2's lattice (a = 5.016, b = 3.715, c = 7.040 Å), and is 6.9 Å thick, with its lowest 44% of atoms held and Ni outermost. In rev-vdW-DF2 it had the lowest surface energy, by only 1 to 3%, of 57 endings of 9 low-index faces that aren't polar, each in its smallest cell, at chemical potentials midway between those of the film's equilibria with its two neighbouring solids. In rev-vdW-DF2's tests of this slab with Cl, CO and an adatom, a finer k-mesh than the energies' moved an energy of adsorption by up to 0.007 eV (0.5%), a wider cell (where the site was the same) by 0.009 eV (0.7%), and more held layers by 0.07 eV (5.0%), where the percentages are of those energies' mean size. The film is taken to be this form of the crystal, though it may grow in another, or be amorphous.", "method": "Plane-wave PAW DFT in our DFT code. rev-vdW-DF2 made the structures and vibrations, from starts that learned potentials proposed, and r²SCAN+rVV10, optB88-vdW and RPBE are single points on those structures. optB88-vdW is close kin to rev-vdW-DF2, so their agreement shows little. RPBE has no dispersion, so it binds large fragments too weakly, to the slab and to each other. A star marks what is adsorbed. Energies are electronic, with no zero-point energy unless they say so. PET-MAD ran with D3 dispersion. The slab is Ni48Si24, with its lowest 32 atoms held, in a cell of 1.05 nm² by 25 Å, with a dipole correction. Its k-mesh is 2×2 shifted for structures and 3×3 for energies, which are extrapolated from a Gaussian smearing of 0.2 eV. Each energy had a search for lower electronic states. rev-vdW-DF2's also tested for a magnet, and the other methods have spin only where it found one. In a bond or a structure the slab's atoms are marked (s) and the layer's (l), and z is from the slab's highest atom under the layer alone. Atoms count as bonded within 1.22 times the sum of their covalent radii plus 0.1 Å, and hollows of different stacking aren't told apart. Wavenumbers are with the slab held still, so by the reduced mass the stretch of a bond to one of its atoms is too low, by up to about half where that atom is much the lighter. The layer is held still too, so the stretch of a heavy atom's bond to one of its light atoms can be several times too low. The layer's copies are spectators, and whatever the equation names is added to them. Every structure has that same count, which stay whole on the slab but are arranged anew, and its energy is taken against the layer alone, as its own search arranged it, which needn't be the lowest way. What is added can squeeze the spectators into the rest of a small cell, which can cost more than on a wide face at this coverage. Only a metal atom that is added, bare or in a complex, may bond to spectators, and not if one of its ligands is their like. Any other bond to one counts as another species, and so as another step. Whether such a layer would form, or last at a process's temperature, isn't tested here.", "the_layer_alone_in_rev-vdW-DF2": {"copies_by_their_bonds": {"Si to 2 Ni": 5, "Si to 3 Ni": 2, "Si to 3 Ni and 1 Si": 1, "Si to 4 Ni and 3 Si": 1}, "contacts_of_bonding_length_between_copies": {"Cl–Si": 1, "Si–Si": 6}}, "known_errors": ["Against 9 binding energies of H, O and small molecules on Ru, Rh and Ir, derived from measurements, the mean absolute error was 0.33 eV (29% of the mean size) in rev-vdW-DF2, 0.49 (43%) in r²SCAN+rVV10, 0.33 (29%) in optB88-vdW and 0.29 (25%) in RPBE. In rev-vdW-DF2, all of them were too strong. RPBE's error is mostly that of NH₃ and two alkanes, which it binds too weakly or not at all. In rev-vdW-DF2, 7 differences between them of over 0.2 eV (0.61 on average) were 25% off, and 100% had the right sign. So rev-vdW-DF2 missed our pass mark (0.2 eV and 25%, with differences under 50% off and 85% right in sign). Trends between faces are barely tested. No measured case had a halogen, a precursor or a large ligand, or was on Mo or a compound.", "That check is of clean faces. Among spectators only two values were checked, water's binding among O on Ru and CO's barrier to burning among O on Rh (with 0.44 of a layer, against the measured 0.5), and the mean absolute error was 0.18 eV (20% of the mean size) in rev-vdW-DF2, 0.33 (37%) in r²SCAN+rVV10, 0.18 (21%) in optB88-vdW and 0.27 (30%) in RPBE. These are too few for a pass.", "A lower arrangement may exist. A fragment that is no step's reactant has seldom had such a start.", "Of 161 random states and tops on covered faces, a search twice as long from another seed found one lower by over 0.1 eV for 29 (18%), by 1.12 eV at most, and only a higher one for 25. It found one for 1 of the 2 that had none.", "In 14 random cases with no spin in the narrower cells, VASP's r²SCAN+rVV10 gave the saddles' heights over their two ends within 0.008 eV of this program's on average (1.0% of their mean size), and 0.04 eV at worst."], "search": "The learned potential PET-MAD relaxed 64 starts, and then 32 changes to the lowest. Some were set aside, as a spectator broke up (27 starts); it bonded to a spectator (11 starts); it broke up (3 starts); a spectator rose out of contact with the slab (2 starts); one of the slab's atoms left its site (1 start). Another learned potential relaxed the lowest again. DFT relaxed 3 of the proposed structures.", "reaction": "3 CH4(g) → CH2CHCH* + 4 H2(g)", "its_energy_eV": {"covered": {"rev-vdW-DF2": 6.13, "r²SCAN+rVV10": 6.64, "optB88-vdW": 6.2, "RPBE": 7.88, "range": "1.75 eV, 26% of their mean size (0.51 eV without RPBE)", "signs": "agree"}, "clean": {"rev-vdW-DF2": 2.85, "r²SCAN+rVV10": 3.05, "optB88-vdW": 2.86, "RPBE": 3.85}}, "rise_from_the_clean_face_eV": {"rev-vdW-DF2": 3.28, "r²SCAN+rVV10": 3.59, "optB88-vdW": 3.33, "RPBE": 4.03, "range": "0.75 eV, 21% of their mean size (0.31 eV without RPBE)", "signs": "agree"}, "in_rev-vdW-DF2": {"bonded": "C to 1 Ni and 1 Si; C to 1 Ni (×2)", "bonded_on_the_clean_face": "C to 1 Ni and 1 Si; C to 1 Ni (×2)", "bonds_to_the_slab_Å": {"C1–Si(s)": [1.89], "C1–Ni(s)": [1.99], "C3–Ni(s)": [2.19], "C5–Ni(s)": [2.07]}, "own_bonds_Å": {"C1–H2": 1.1, "C1–C3": 1.48, "C3–H4": 1.1, "C3–C5": 1.39, "C5–H6": 1.09, "C5–H7": 1.09}, "bader_charge_e": -0.82, "bader_charges_e": {"C1": -0.83, "H2": 0.05, "C3": -0.08, "H4": 0.06, "C5": -0.13, "H6": 0.05, "H7": 0.07}, "work_function_eV": {"the_layer_alone": 5.38, "with_it": 5.16}, "wavenumbers_cm-1": "169 247 284 357 398 536 555 737 794 888 970 973 1103 1166 1254 1352 1464 2973 3020 3066 3164", "to_the_nearest_spectators_Å": ["H6–Cl(l) 2.39", "H2–Cl(l) 2.44", "H4–Cl(l) 2.73"], "structure_Å": "C1 0.00 0.00 0.95; H2 -0.70 -0.15 1.79; C3 1.36 -0.34 1.43; H4 1.93 0.47 1.91; C5 1.70 -1.63 1.80; H6 0.97 -2.42 1.63; H7 2.37 -1.80 2.64; Si(s) -0.76 -0.48 -0.71; Ni(s) 0.12 1.79 0.11; Ni(s) 2.81 -1.29 0.09; Cl(l) -0.07 -4.13 2.94; Cl(l) -2.86 0.94 2.10; Cl(l) 2.04 2.87 3.19"}, "doubts": ["Some of these results are doubtful; see the notes after them."], "notes_on_the_results": {"doubts": ["CH2CHCH*, with the layer, moves an atom of the slab by about 0.87 Å, so it doesn't simply lie on the face as that was cut."]}, "run_times": ["a search for a fragment's layers with the learned potential PET-MAD (100 atoms): 3,895 s on 16 vCPUs (AMD EPYC).", "anneals by molecular dynamics, and relaxations with a learned potential, and not DFT (90 atoms): 187 s on one shared H100.", "relaxations with a learned potential, and not DFT, 2 runs (90 to 97 atoms): 1 to 2 s each on one shared H100.", "rev-vdW-DF2 relaxation of a slab in our DFT code, 8 runs (90 to 97 atoms): 73 to 193 s each on 16 vCPUs (AMD EPYC, Intel Xeon).", "rev-vdW-DF2 single point on a slab in our DFT code, with a search for lower electronic states, 3 runs (90 to 97 atoms): 52 to 400 s each on 16 vCPUs (AMD EPYC, Intel Xeon).", "a search for a fragment's poses with the learned potential PET-MAD (79 atoms): 329 s on 16 vCPUs (AMD EPYC).", "a search for a fragment's poses among spectators with the learned potential PET-MAD (97 atoms): 623 s on 16 vCPUs (AMD EPYC).", "r²SCAN+rVV10 single point on a slab in our DFT code, with a search for lower electronic states, 2 runs (90 to 97 atoms): 219 to 302 s each on 16 vCPUs (AMD EPYC).", "optB88-vdW single point on a slab in our DFT code, with a search for lower electronic states, 2 runs (90 to 97 atoms): 81 to 160 s each on 16 vCPUs (AMD EPYC, Intel Xeon).", "RPBE single point on a slab in our DFT code, with a search for lower electronic states, 2 runs (90 to 97 atoms): 50 to 105 s each on 16 vCPUs (AMD EPYC, Intel Xeon).", "rev-vdW-DF2 force constants of an adsorbate by finite differences in our DFT code, 2 runs (97 atoms): 454 to 789 s each on 16 vCPUs (AMD EPYC, Intel Xeon)."]}